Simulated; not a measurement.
{"formula": "BaIrPd2Ga4", "space_group": "R-3m", "property": "Bader charges", "method": {"name": "r²SCAN, with Bader's analysis of the density", "program": "our DFT code", "known_error": "In our tests on over 100 crystals, our DFT code's and VASP's mean charges of an element differed by 0.01 e in the median, and by about 0.3 e at most, in perchlorates, where our DFT code's match a calculation with all the electrons."}, "notes": ["Sites are numbered by element in the order of the structure's list, and are given only where an element's atoms differ by 0.05 e or more.", "A Bader charge is not an oxidation state: in a salt it's usually smaller, and in an alloy it also counts how the atoms share the space.", "Our own script averages the atoms' charges, and gives any maximum of the density on a bond between two like atoms of a non-metal or metalloid to those atoms.", "Electrons between the atoms, as in an electride, count as an atom's unless the density has a maximum there.", "The values leave out spin–orbit coupling."], "values": {"mean_charges_e": {"Ba": 1.21, "Ir": -1.05, "Pd": -0.71, "Ga": 0.32}, "charges_of_unlike_sites_e": {"Ga1": 0.65, "Ga2": -0.02}, "mean_basin_volumes_Å3": {"Ba": 29.1, "Ir": 19.1, "Pd": 20.7, "Ga": 16.4}}, "structure": {"cell": {"a": 4.268, "c": 29.545}, "sites": [["Ba", "3a", 0, 0, 0], ["Ir", "3b", 0, 0, 0.5], ["Pd", "6c", 0, 0, 0.2268], ["Ga", "6c", 0, 0, 0.1364], ["Ga", "6c", 0, 0, 0.411]], "relaxed_in": "r²SCAN", "starting_structure": "a calculated one from the Alexandria database"}, "ground_state": {"method": "r²SCAN", "program": "our DFT code", "energy_above_hull_meV_per_atom": 81, "magnetic_order": "none"}, "run_times": {"this_property": ["Our DFT code, r²SCAN single point with Bader charges (8 atoms, 722 k-points): 29 s on 4 vCPUs (AMD EPYC)."]}}